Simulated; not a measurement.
{"formula": "Ba6P2I3Br", "space_group": "C2/m", "property": "plasma frequency and Fermi velocity", "method": {"name": "r²SCAN+rVV10", "program": "The DFT code and BoltzTraP2 26.3.1", "known_error": "In our tests on 28 metals, its plasma frequencies missed the measured ones by 13% in the median and were mostly too high, most of all in the magnets Fe and FeSn, at 1.7 and 2.6 times the measured."}, "notes": ["BoltzTraP2 interpolated the bands from 398 irreducible k-points. The sums over the Fermi surface are at 300 K, without spin–orbit coupling. The plasma frequency is Drude's, unscreened. All electrons are taken to have one mean free path λ, which isn't calculated. Correlations that make electrons heavier are left out."], "structure": {"cell": {"a": 8.183, "b": 14.131, "c": 8.515, "beta": 108.51}, "sites": [["Ba", "4i", 0.2187, 0, 0.2103], ["Ba", "8j", 0.2476, 0.3241, 0.2149], ["P", "4g", 0, 0.1676, 0], ["I", "2c", 0, 0, 0.5], ["I", "4h", 0, 0.3397, 0.5], ["Br", "2b", 0, 0.5, 0]], "relaxed_in": "r²SCAN+rVV10", "starting_structure": "a calculated one from the Alexandria database"}, "values": {"plasma_frequency_eV": 2.85, "rms_fermi_velocity_1e5_m_per_s": 5.48, "resistivity_times_mean_free_path_1e-16_ohm_m2": 34.2, "lowest_plasma_frequency_eV": 2.6, "highest_plasma_frequency_eV": 3.0, "resistivity_times_mean_free_path_along_best_axis_1e-16_ohm_m2": 31.3, "resistivity_times_mean_free_path_along_worst_axis_1e-16_ohm_m2": 38.8}, "ground_state": {"method": "r²SCAN+rVV10", "program": "dft", "energy_above_hull_meV_per_atom": 0, "magnetic_order": "none"}, "notes_on_the_results": {"notes": ["The plasma frequency is 3.00 eV along b, 2.92 at 6° from a and 2.60 at 6° from the normal to the ab plane, with a root mean square of 2.85. On their own k-mesh, these sums have 0.40 states per eV and atom at the Fermi level.", "The resistivity times λ is 31.3 × 10⁻¹⁶ Ω m² along b, 33.3 at 4° from a and 38.8 at 4° from the normal to the ab plane, with a harmonic mean of 34.2."]}, "run_times": {"this_property": ["r²SCAN+rVV10 single point with band energies, 5 runs (12 atoms, 96 k-points): from 24 s (bands at 55 k-points) to 62 s (bands at 398 k-points) on 16 vCPUs (Intel Xeon), summing to 3.4 min.", "BoltzTraP2, band interpolation and Boltzmann transport, 3 runs (12 atoms, 5 bands): from 2 s (55 irreducible k-points) to 2 s (398 irreducible k-points) on 4 vCPUs (AMD EPYC), summing to 6 s.", "Together these used 55 vCPU-minutes."]}}